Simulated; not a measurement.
{"material": "amorphous SiO₂/largely crystalline HfO₂ with an oxide layer of 50% Ba and 50% Ga", "family": "dipole layers between amorphous silica and largely crystalline hafnia", "design": {"dopant": "Ga", "codopant": "Ba", "share": 50}, "added_cations_1e14_per_cm2": {"Ba": 3.63, "Ga": 3.63}, "method": "Learned potentials made this structure. NEP89 quenched the two films, and PET-MAD relaxed them, and then, with every mass set to 25 u, melted the middle of the stack at 5000 K, held it at 3200 K for 4.5 ps, cooled it to 1400 K in 9 ps and then to 100 K, and relaxed it. r²SCAN at 500 eV (PAW, Γ point, dipole correction) then relaxed it for up to 12 steps, towards 0.12 eV/Å. Atoms tagged 0 stayed where the potentials put them, and those tagged 2 moved as one body. The undoped stacks' and crystalline oxides' values were calculated beforehand in the DFT code, with the same PAW files. A threshold shift is the vacuum step of a blank, which is the same stack with a layer of HfO₂, less this stack's.", "check_against_measurements": "This method missed its check: for six elements, differences between mean shifts were 0.32 V off, where 0.25 was allowed and predicting no change gives 0.44. That supports a large change's direction, and not its size. The other quantities are unchecked. No measured shift was compared for Ba. No measured shift was compared for Ga.", "limits": "There is no silicon channel, gate metal or fixed charge, and the layer was put at the interface by hand. The potentials have no explicit long-range electrostatics. PET-MAD's energies favour large dipoles more than r²SCAN's do, so it probably exaggerates differences between layers. The slab's free faces can set its gap. The melt's height is fixed by an assumed volume for each oxide, which the added thickness mostly repeats.", "note": "This is one small glass. Its step scatters from glass to glass by 0.6 to 1.2 V, depending on the layer, so only the mean of many is a prediction. A state's shares are as the DFT code divides it among the atoms, and another division would give other shares.", "zero_of_the_shifts": "The blank only adds HfO₂ to HfO₂, which should shift nothing, yet its vacuum step lies 0.26 ± 0.05 V from that of the stack with no layer, for an unknown cause. So the zero of these shifts is unsure by about that much, and those from the blank were mostly more negative than the measured ones.", "threshold_shift_of_all_cells_V": {"mean": -0.695, "standard_error": 0.082, "cells": 128, "mean_from_the_stack_with_no_layer": -0.43}, "r2SCAN": {"vacuum_step_hafnia_less_silica_eV": -0.519, "slab_gap_eV": 4.049, "highest_filled_state_shares": {"O": 0.93, "Si": 0.0, "Hf": 0.02, "Ba": 0.04, "Ga": 0.01}, "lowest_empty_state_shares": {"O": 0.62, "Si": 0.04, "Hf": 0.08, "Ba": 0.08, "Ga": 0.18}, "threshold_shift_V": -0.431, "largest_force_left_eV_per_angstrom": 0.265, "dopants": {"Ba": {"effective_coordination_number": 5.14, "oxygen_bond_angstrom": 2.707, "share_of_its_oxygens_on_Si": 0.37, "share_of_its_oxygens_on_Hf": 0.53}, "Ga": {"effective_coordination_number": 3.91, "oxygen_bond_angstrom": 1.855, "share_of_its_oxygens_on_Si": 0.17, "share_of_its_oxygens_on_Hf": 0.67}}, "Si_O_Si_bridges": 46, "oxygens_on_one_Si": 4, "O_O_bonds": 0}, "structure_from_the_learned_potentials": {"cell_angstrom": [10.5, 10.5, 29.0], "elements": "O O O O Si O O Si O O O Si O O Si O O Si O O O O O O O O O O Si O Si O Si O O Si O Si O O O O Si O Si O O Si O O Si Si Si O O Si O O O O O Si Si O Si Si O Si Si Si O O O O O O O O O O Hf Hf Hf Hf Hf O Hf O O Hf Hf O O O O O O O O Hf O O O Hf Hf O Hf O O Hf Hf O Hf O O Hf O O O O O O Hf O O Hf Hf Hf O O Hf Hf Hf O Hf O O O O O O O O O Ba Ga O O Ga Ba O Ga O O O Ba O O Ba O O Ga", "tags": "010000101011000010001100101101100111011101101010101010001111111000110110212121212221211122121222221122121221111222212111122112112111222211111221111111111111111111", "positions_angstrom": [[1.927, 1.31, 7.593], [7.406, 9.81, 12.645], [3.949, 4.829, 5.822], [0.362, 1.265, 5.472], [1.901, 1.433, 5.96], [4.692, 8.739, 5.338], [6.081, 6.414, 14.143], [2.369, 4.428, 5.952], [1.518, 1.178, 11.99], [0.579, 6.617, 7.395], [0.381, 6.399, 11.797], [5.687, 5.901, 12.673], [9.398, 4.539, 7.173], [5.057, 4.369, 8.022], [8.849, 8.543, 6.017], [2.846, 0.21, 5.446], [0.844, 9.03, 11.936], [0.757, 1.27, 8.709], [10.086, 7.746, 5.296], [2.122, 8.178, 5.816], [9.547, 0.432, 11.626], [8.836, 4.753, 11.215], [7.41, 8.107, 5.384], [7.438, 3.297, 8.398], [5.24, 2.545, 9.749], [5.612, 6.641, 6.631], [4.823, 7.995, 9.591], [2.445, 7.463, 10.501], [5.364, 5.053, 6.591], [0.633, 3.783, 11.885], [4.411, 2.994, 12.576], [6.166, 9.104, 7.456], [8.04, 3.655, 6.921], [3.117, 3.237, 11.614], [0.241, 5.062, 9.512], [8.917, 8.066, 9.197], [9.86, 1.13, 7.905], [0.568, 0.016, 11.326], [5.04, 1.548, 12.041], [1.125, 2.49, 9.743], [2.357, 2.89, 5.398], [8.209, 9.231, 10.06], [7.648, 5.705, 10.671], [6.804, 4.389, 6.11], [1.635, 2.659, 11.29], [1.598, 4.3, 7.407], [4.46, 6.538, 11.856], [5.981, 8.136, 6.148], [7.212, 1.044, 10.659], [1.528, 5.65, 5.197], [5.622, 1.184, 10.509], [9.491, 1.085, 6.318], [6.051, 3.738, 9.091], [8.904, 10.156, 5.866], [3.611, 9.394, 7.644], [0.962, 7.053, 5.878], [5.438, 4.259, 12.669], [10.436, 7.925, 9.726], [8.151, 6.665, 9.498], [0.849, 10.493, 9.72], [6.399, 4.84, 10.188], [8.063, 10.311, 11.299], [3.967, 7.866, 11.009], [8.875, 8.168, 7.591], [4.966, 9.235, 8.535], [0.256, 5.11, 7.911], [6.073, 10.16, 15.845], [10.419, 4.992, 11.094], [3.306, 9.262, 6.044], [0.94, 7.704, 10.964], [5.078, 0.027, 9.534], [8.444, 2.309, 6.097], [2.489, 6.518, 23.741], [5.968, 0.189, 20.174], [2.485, 1.269, 23.744], [7.628, 2.7, 17.967], [5.987, 8.958, 23.8], [0.778, 2.868, 18.11], [4.234, 1.308, 21.79], [4.244, 0.083, 18.136], [9.488, 5.147, 22.27], [4.237, 2.562, 23.374], [0.738, 7.81, 23.371], [9.396, 4.078, 18.365], [7.736, 7.811, 23.371], [7.688, 10.278, 18.178], [0.745, 6.748, 19.646], [9.549, 0.099, 20.069], [7.736, 1.311, 21.789], [0.737, 2.56, 23.372], [0.73, 1.535, 19.696], [2.488, 8.959, 23.803], [3.757, 5.854, 15.26], [0.739, 4.032, 21.983], [0.733, 1.31, 21.788], [2.488, 3.71, 23.801], [9.486, 6.515, 23.742], [7.734, 6.561, 21.787], [0.386, 1.474, 15.254], [2.546, 9.357, 18.381], [5.985, 6.518, 23.741], [9.487, 3.706, 23.795], [0.748, 0.224, 18.058], [2.49, 10.397, 22.275], [9.575, 9.437, 18.318], [5.987, 1.269, 23.744], [5.987, 5.147, 22.271], [5.93, 5.374, 20.126], [9.526, 5.385, 20.116], [7.636, 6.627, 19.713], [4.287, 1.442, 19.664], [7.737, 9.284, 21.984], [5.987, 10.398, 22.274], [9.488, 8.955, 23.795], [5.988, 3.709, 23.798], [7.634, 1.362, 19.635], [4.235, 6.559, 21.785], [2.446, 5.403, 20.122], [4.203, 5.384, 18.204], [2.479, 2.641, 19.963], [6.105, 7.887, 19.41], [4.237, 4.032, 21.984], [4.237, 7.809, 23.372], [9.615, 3.892, 16.314], [5.69, 4.257, 16.231], [7.738, 2.562, 23.372], [5.822, 9.266, 17.601], [5.926, 4.046, 18.402], [4.237, 9.282, 21.985], [2.533, 7.916, 19.892], [2.534, 4.068, 18.53], [4.276, 6.848, 19.586], [9.489, 10.397, 22.272], [0.741, 9.283, 21.985], [2.488, 5.147, 22.271], [7.737, 4.034, 21.983], [9.419, 2.601, 19.791], [7.697, 5.285, 18.213], [6.007, 2.657, 19.891], [9.636, 9.44, 16.228], [2.45, 0.126, 20.075], [9.488, 1.265, 23.744], [0.736, 6.558, 21.787], [4.005, 2.705, 14.137], [4.037, 10.299, 14.07], [3.948, 4.009, 15.465], [9.233, 7.834, 19.447], [2.249, 9.463, 16.105], [0.688, 2.984, 16.182], [7.738, 1.822, 15.587], [0.77, 5.416, 18.139], [5.477, 6.175, 15.874], [7.072, 6.458, 11.965], [6.403, 7.524, 16.65], [0.808, 8.15, 18.11], [7.817, 8.334, 14.507], [2.3, 3.882, 16.304], [4.027, 8.068, 17.851], [1.554, 6.793, 15.938], [4.211, 2.859, 18.125], [3.983, 9.123, 11.959], [0.712, 10.412, 16.077]]}, "structure_after_r2SCAN": {"cell_angstrom": [10.5, 10.5, 29.0], "elements": "O O O O Si O O Si O O O Si O O Si O O Si O O O O O O O O O O Si O Si O Si O O Si O Si O O O O Si O Si O O Si O O Si Si Si O O Si O O O O O Si Si O Si Si O Si Si Si O O O O O O O O O O Hf Hf Hf Hf Hf O Hf O O Hf Hf O O O O O O O O Hf O O O Hf Hf O Hf O O Hf Hf O Hf O O Hf O O O O O O Hf O O Hf Hf Hf O O Hf Hf Hf O Hf O O O O O O O O O Ba Ga O O Ga Ba O Ga O O O Ba O O Ba O O Ga", "tags": "010000101011000010001100101101100111011101101010101010001111111000110110212121212221211122121222221122121221111222212111122112112111222211111221111111111111111111", "positions_angstrom": [[1.927, 1.31, 7.593], [7.386, 10.04, 12.604], [3.949, 4.829, 5.822], [0.362, 1.265, 5.472], [1.901, 1.433, 5.96], [4.692, 8.739, 5.338], [5.141, 6.13, 13.916], [2.369, 4.428, 5.952], [1.394, 1.252, 11.955], [0.579, 6.617, 7.395], [0.494, 6.473, 11.788], [5.235, 5.603, 12.441], [9.398, 4.539, 7.173], [5.057, 4.369, 8.022], [8.849, 8.543, 6.017], [2.846, 0.21, 5.446], [0.806, 9.12, 11.925], [0.757, 1.27, 8.709], [10.086, 7.746, 5.296], [2.122, 8.178, 5.816], [9.494, 0.545, 11.37], [8.812, 5.056, 11.379], [7.41, 8.107, 5.384], [7.438, 3.297, 8.398], [5.155, 2.536, 9.664], [5.612, 6.641, 6.631], [4.824, 7.985, 9.562], [2.364, 7.678, 10.326], [5.364, 5.053, 6.591], [0.518, 3.85, 11.88], [4.099, 2.768, 12.368], [6.166, 9.104, 7.456], [8.04, 3.655, 6.921], [2.967, 3.215, 11.305], [0.158, 5.121, 9.514], [8.775, 8.134, 9.206], [9.86, 1.13, 7.905], [0.503, 0.076, 11.258], [4.827, 1.373, 11.898], [0.899, 2.539, 9.698], [2.357, 2.89, 5.398], [8.056, 9.353, 9.975], [7.512, 5.78, 10.766], [6.804, 4.389, 6.11], [1.453, 2.709, 11.213], [1.598, 4.3, 7.407], [4.182, 6.14, 11.351], [5.981, 8.136, 6.148], [7.142, 1.194, 10.597], [1.528, 5.65, 5.197], [5.553, 1.193, 10.437], [9.491, 1.085, 6.318], [6.043, 3.712, 9.08], [8.904, 10.156, 5.866], [3.611, 9.394, 7.644], [0.962, 7.053, 5.878], [5.2, 3.955, 12.495], [10.272, 7.986, 9.798], [7.94, 6.795, 9.603], [0.952, 10.496, 9.694], [6.454, 4.731, 10.221], [7.993, 10.448, 11.216], [3.907, 7.711, 10.916], [8.875, 8.168, 7.591], [4.966, 9.235, 8.535], [0.256, 5.11, 7.911], [4.927, 9.64, 15.548], [10.385, 5.12, 11.102], [3.306, 9.262, 6.044], [0.902, 7.808, 10.922], [5.053, 0.005, 9.511], [8.444, 2.309, 6.097], [1.376, 5.672, 23.11], [4.826, -0.663, 19.385], [1.372, 0.423, 23.113], [6.536, 1.973, 17.38], [4.874, 8.113, 23.169], [-0.258, 2.068, 17.474], [3.121, 0.463, 21.159], [2.996, -0.586, 17.494], [8.375, 4.301, 21.639], [3.124, 1.716, 22.743], [-0.375, 6.965, 22.74], [8.32, 3.291, 17.738], [6.623, 6.965, 22.74], [6.692, 9.552, 17.627], [-0.392, 5.934, 19.032], [8.498, -0.699, 19.469], [6.623, 0.465, 21.158], [-0.376, 1.715, 22.741], [-0.34, 0.73, 19.082], [1.375, 8.113, 23.172], [2.794, 5.392, 14.908], [-0.374, 3.186, 21.352], [-0.38, 0.464, 21.157], [1.374, 2.864, 23.17], [8.373, 5.669, 23.111], [6.621, 5.715, 21.156], [-0.09, 0.68, 14.604], [1.439, 8.54, 17.799], [4.872, 5.672, 23.11], [8.374, 2.861, 23.164], [-0.33, -0.561, 17.452], [1.376, 9.551, 21.644], [8.513, 8.642, 17.726], [4.874, 0.423, 23.113], [4.874, 4.302, 21.64], [4.862, 4.562, 19.514], [8.43, 4.56, 19.496], [6.526, 5.89, 19.086], [3.152, 0.706, 19.032], [6.624, 8.438, 21.353], [4.874, 9.552, 21.643], [8.375, 8.109, 23.164], [4.875, 2.863, 23.167], [6.579, 0.611, 19.005], [3.122, 5.713, 21.154], [1.302, 4.589, 19.516], [3.094, 4.65, 17.641], [1.397, 1.863, 19.348], [4.962, 7.125, 19.076], [3.124, 3.186, 21.353], [3.124, 6.964, 22.741], [8.574, 2.978, 15.652], [4.759, 3.787, 15.78], [6.624, 1.716, 22.741], [4.742, 8.701, 17.329], [4.875, 3.298, 17.859], [3.124, 8.436, 21.354], [1.396, 7.1, 19.305], [1.434, 3.319, 17.928], [3.166, 6.088, 19.045], [8.376, 9.551, 21.641], [-0.372, 8.438, 21.354], [1.374, 4.301, 21.64], [6.624, 3.188, 21.352], [8.355, 1.808, 19.15], [6.652, 4.531, 17.607], [4.906, 1.834, 19.302], [8.63, 8.694, 15.649], [1.326, -0.68, 19.484], [8.374, 0.419, 23.113], [-0.377, 5.712, 21.156], [3.473, 2.356, 13.795], [2.918, 10.019, 14.053], [2.994, 3.573, 15.125], [8.153, 7.046, 18.883], [1.19, 8.6, 15.576], [-0.27, 2.197, 15.565], [6.494, 1.569, 14.828], [-0.362, 4.616, 17.503], [4.498, 5.744, 15.596], [6.7, 6.323, 12.049], [5.537, 6.971, 16.466], [-0.294, 7.337, 17.508], [6.549, 8.249, 14.124], [1.262, 3.266, 15.689], [3.037, 7.373, 17.379], [0.421, 6.05, 15.267], [3.143, 2.148, 17.482], [4.078, 8.674, 12.164], [-0.307, 9.632, 15.502]]}, "run_times": ["melt and quench of 2 cells with the learned potential PET-MAD, 64 runs (162 atoms): 2,363 to 5,085 s each on 4 vCPUs (AMD EPYC, Intel Xeon).", "r²SCAN relaxation, 128 runs (162 atoms): 105 to 721 s each on 16 vCPUs (AMD EPYC, Intel Xeon).", "HSE06 single point, 4 runs (162 atoms): 420 to 1,134 s each on 16 vCPUs (AMD EPYC, Intel Xeon)."]}